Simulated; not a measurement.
{"material": "amorphous B₀.₆Ga₀.₄O₁.₅ on monolayer MoS₂", "family": "amorphous insulators on monolayer channels", "design": {"channel": "MoS2", "host": "B", "guest": "Ga", "share": 0.4, "nitrogen": 0}, "what": "one periodic stack of amorphous B₀.₆Ga₀.₄O₁.₅ and monolayer MoS₂, with two interfaces", "formula": "Ga23Mo12B35H8O91S24", "method": "A stack is periodic, with one perfect trigonal prismatic sheet of 12 formula units between the two faces of a film of the insulator. The film was melted and quenched alone by the learned potential PET-MAD, with every mass set to 25 u, and four hydrogens on each face, which extra anions balance (two H₂O in an oxide). Restraints kept it within 21 Å, the anions apart, and each hydrogen on an anion near its face. That potential, with D3's dispersion, laid the sheet on the film and set the stack's height. Then r²SCAN+rVV10 relaxed its atoms for up to about eight steps at Γ, and r²SCAN at one other k-point lined up the sheet and the film's middle by the potentials at their atoms. The insulator's edges are medians over 6 cells of the glass alone, which PET-MAD quenched and r²SCAN relaxed. They are from PBE0 with 1/ε∞ of exact exchange, in one snapshot of PET-MAD's zero-point and 300 K vibrations. The sheet is cut from the 2H crystal, as r²SCAN+rVV10 relaxes that. Its edges are the free sheet's in HSE06, each moved as spin–orbit coupling moves r²SCAN's. The code is our DFT code, but for the crystal, the spin–orbit shifts and the glass's ε∞, which are VASP's.", "check_against_measurements": {"summary": "This method failed its check, against 20 barriers for holes by photoemission on MoS₂ and WS₂ of one or more layers. A change of insulator was 1.31 eV off (root mean square), where 0.5 was allowed and predicting no change gives 1.28. The values were 1.0 eV off, and the worst, one each of TiO₂ and ZnO, 2.5 eV. Three changes of channel on silica were 0.95 eV off, against 0.57. Six conduction edges by internal photoemission were from 0.4 eV too low to 1.4 eV too high. These figures are from before hydrogen was tethered to the anions in the melt. The channel's gap, which the barrier for electrons subtracts, is unchecked, as are the density, the permittivity and the bonds.", "properties": {}}, "caveats": ["The barriers rest on the dipoles of the film's faces, which the potential and the assumed amount of hydrogen set, and the standard errors leave that out. The potential feels no long-range field, and nothing keeps a film unpolarised. So a stack's barriers are for the film's middle, between faces whose own can differ by 2 eV. An insulator that is grown on a sheet may meet it quite differently, and its screening of the sheet's gap isn't included.", "A stack has a gap if r²SCAN gives it over 0.3 eV at its one k-point. The others are averaged in, and the mean is unsound if they are the majority.", "By our own rule, a cell is partly crystallised if its cations' strongest Bragg peak is over half a perfect crystal's. Glassy ones have 0.15 to 0.4 of it, and some lie between.", "The hybrid's gaps of these glasses can miss those of real films by about 2 eV either way. Silica's is 9.9 eV against a measured 8.9 (Afanas'ev and Stesmans, 2000).", "The quick quench leaves defects in some films, such as molecules of water, or silicon with under four anions."], "this_stack": {"electron_barrier_ev": 1.475, "hole_barrier_ev": 3.787, "r2scan_gap_at_one_k_point_ev": 2.111}, "mean_of_all_stacks": {"electron_barrier_ev": 1.578, "hole_barrier_ev": 3.681, "percent_with_a_gap": 100.0}, "partly_crystallised": false, "strongest_bragg_peak_of_the_cations": 0.154, "closest_pair_across_without_hydrogen": {"atoms": "S–O", "angstrom": 2.95}, "hydrogens_on_no_anion": 0, "oxygens_with_two_or_more_hydrogens": 1, "quench_ps": 15.0, "structure_from_learned_potential": {"lattice_angstrom": [[11.0, 0.0, 0.0], [-5.5, 9.526, 0.0], [0.0, 0.0, 27.149]], "sites_fractional": [["Mo", 0.1845, 0.6662, 0.0508], ["S", 0.8509, 0.3326, 0.9943], ["S", 0.8514, 0.3337, 0.1085], ["Mo", 0.3515, 0.9994, 0.0503], ["S", 0.0175, 0.666, 0.9935], ["S", 0.0179, 0.6666, 0.1084], ["Mo", 0.1843, 0.1662, 0.0505], ["S", 0.8509, 0.8331, 0.9935], ["S", 0.8504, 0.8328, 0.1081], ["Mo", 0.3509, 0.4997, 0.0504], ["S", 0.0168, 0.1662, 0.9937], ["S", 0.0176, 0.1666, 0.1079], ["Mo", 0.5164, 0.8324, 0.051], ["S", 0.1836, 0.4992, 0.9934], ["S", 0.1847, 0.4997, 0.108], ["Mo", 0.5179, 0.3327, 0.0504], ["S", 0.1841, 0.9993, 0.9933], ["S", 0.1857, 0.9998, 0.1074], ["Mo", 0.6844, 0.6668, 0.0505], ["S", 0.3505, 0.333, 0.9932], ["S", 0.3523, 0.3335, 0.1074], ["Mo", 0.8506, 0.9992, 0.051], ["S", 0.5179, 0.667, 0.9933], ["S", 0.5176, 0.6662, 0.1078], ["Mo", 0.6837, 0.1671, 0.0514], ["S", 0.3511, 0.8325, 0.9934], ["S", 0.3506, 0.8336, 0.1081], ["Mo", 0.8511, 0.4996, 0.051], ["S", 0.5179, 0.1663, 0.9934], ["S", 0.5163, 0.1662, 0.1082], ["Mo", 0.0173, 0.8325, 0.0508], ["S", 0.6849, 0.4999, 0.9934], ["S", 0.6842, 0.5007, 0.1076], ["Mo", 0.0175, 0.333, 0.0509], ["S", 0.6828, 0.0004, 0.9947], ["S", 0.6835, 0.9996, 0.1084], ["B", 0.791, 0.9316, 0.8377], ["O", 0.6815, 0.9391, 0.812], ["O", 0.1875, 0.6729, 0.488], ["O", 0.8776, 0.7161, 0.3921], ["O", 0.2503, 0.2116, 0.5341], ["O", 0.4098, 0.6015, 0.4888], ["B", 0.7883, 0.6297, 0.427], ["Ga", 0.9945, 0.2496, 0.8162], ["B", 0.596, 0.1652, 0.688], ["Ga", 0.9389, 0.2069, 0.4542], ["O", 0.4523, 0.8513, 0.7785], ["B", 0.1607, 0.6876, 0.2584], ["O", 0.7799, 0.7969, 0.8366], ["O", 0.088, 0.4876, 0.6917], ["O", 0.8267, 0.538, 0.6013], ["O", 0.1616, 0.9714, 0.8152], ["O", 0.6807, 0.216, 0.883], ["B", 0.1871, 0.4466, 0.7015], ["O", 0.3425, 0.2188, 0.7227], ["Ga", 0.0719, 0.1539, 0.3822], ["O", 0.9493, 0.7707, 0.2186], ["O", 0.1646, 0.313, 0.6894], ["O", 0.21, 0.9042, 0.3535], ["O", 0.6266, 0.064, 0.6991], ["O", 0.91, 0.3731, 0.6055], ["Ga", 0.9345, 0.38, 0.732], ["O", 0.8158, 0.7782, 0.682], ["O", 0.4715, 0.6925, 0.3817], ["O", 0.3811, 0.4571, 0.3551], ["O", 0.6301, 0.4536, 0.719], ["B", 0.7184, 0.753, 0.3157], ["O", 0.47, 0.3215, 0.8827], ["Ga", 0.4595, 0.564, 0.5528], ["O", 0.189, 0.2343, 0.333], ["O", 0.9122, 0.4977, 0.5304], ["O", 0.8735, 0.5099, 0.7214], ["O", 0.5365, 0.1735, 0.4664], ["B", 0.8222, 0.6972, 0.2422], ["O", 0.8135, 0.6849, 0.4773], ["O", 0.0497, 0.9417, 0.6607], ["O", 0.8625, 0.2889, 0.3163], ["O", 0.0483, 0.593, 0.2845], ["O", 0.4927, 0.4286, 0.5794], ["O", 0.3409, 0.5112, 0.8659], ["O", 0.4835, 0.2109, 0.5562], ["Ga", 0.1018, 0.1428, 0.6523], ["O", 0.2325, 0.6373, 0.8374], ["B", 0.816, 0.2118, 0.3562], ["B", 0.7343, 0.4258, 0.7075], ["B", 0.7227, 0.7376, 0.4923], ["B", 0.0935, 0.8662, 0.6291], ["B", 0.2735, 0.3748, 0.3238], ["B", 0.1696, 0.3667, 0.2424], ["Ga", 0.0508, 0.6681, 0.7035], ["O", 0.042, 0.4442, 0.7938], ["O", 0.918, 0.2552, 0.8762], ["O", 0.7926, 0.8519, 0.3535], ["O", 0.0914, 0.9253, 0.2842], ["O", 0.9281, 0.0487, 0.8263], ["B", 0.8222, 0.2965, 0.8812], ["O", 0.1253, 0.6806, 0.77], ["O", 0.0893, 0.2175, 0.5906], ["Ga", 0.6541, 0.3633, 0.8623], ["O", 0.2368, 0.8249, 0.2754], ["O", 0.6854, 0.8055, 0.4616], ["B", 0.1779, 0.8824, 0.3039], ["B", 0.5285, 0.3511, 0.5517], ["O", 0.9653, 0.9953, 0.7317], ["B", 0.1954, 0.2819, 0.5554], ["O", 0.0517, 0.3652, 0.2289], ["O", 0.4799, 0.4424, 0.7847], ["O", 0.2844, 0.1628, 0.6373], ["O", 0.6018, 0.084, 0.5387], ["O", 0.6788, 0.8681, 0.7148], ["B", 0.9256, 0.4273, 0.4904], ["O", 0.209, 0.6636, 0.2148], ["B", 0.0391, 0.9045, 0.2368], ["Ga", 0.4827, 0.4831, 0.8524], ["B", 0.1456, 0.921, 0.393], ["O", 0.2454, 0.4234, 0.5479], ["B", 0.5392, 0.8513, 0.8135], ["O", 0.4595, 0.8906, 0.4454], ["O", 0.0731, 0.0152, 0.207], ["O", 0.4823, 0.7539, 0.852], ["O", 0.4177, 0.6696, 0.5913], ["B", 0.584, 0.4151, 0.767], ["O", 0.3566, 0.9983, 0.5212], ["O", 0.794, 0.7787, 0.2737], ["O", 0.5694, 0.3341, 0.2086], ["O", 0.2972, 0.516, 0.7327], ["Ga", 0.8249, 0.0528, 0.717], ["Ga", 0.5013, 0.745, 0.4442], ["O", 0.4113, 0.7713, 0.6657], ["O", 0.7797, 0.9684, 0.8946], ["O", 0.6794, 0.1583, 0.3735], ["O", 0.1283, 0.9126, 0.5827], ["O", 0.6334, 0.4225, 0.5165], ["B", 0.7927, 0.6841, 0.8468], ["O", 0.836, 0.3842, 0.4526], ["O", 0.714, 0.3001, 0.6901], ["B", 0.694, 0.7781, 0.6819], ["Ga", 0.9388, 0.4106, 0.2656], ["O", 0.6744, 0.5603, 0.8652], ["O", 0.1757, 0.9117, 0.4393], ["B", 0.7212, 0.093, 0.522], ["O", 0.6453, 0.3597, 0.7948], ["Ga", 0.0757, 0.0572, 0.7898], ["Ga", 0.599, 0.067, 0.4285], ["O", 0.0324, 0.9565, 0.3822], ["O", 0.7273, 0.5619, 0.2352], ["O", 0.0996, 0.7522, 0.6452], ["Ga", 0.5094, 0.8766, 0.716], ["O", 0.8797, 0.2073, 0.7572], ["O", 0.9078, 0.1814, 0.3847], ["Ga", 0.9182, 0.2139, 0.6008], ["Ga", 0.2756, 0.0806, 0.5658], ["O", 0.8534, 0.4404, 0.8823], ["B", 0.3671, 0.18, 0.678], ["B", 0.7047, 0.429, 0.2228], ["Ga", 0.7706, 0.5898, 0.5465], ["Ga", 0.6598, 0.3613, 0.4555], ["B", 0.471, 0.7149, 0.6364], ["B", 0.8871, 0.4654, 0.5816], ["O", 0.2248, 0.3048, 0.2118], ["O", 0.5895, 0.6403, 0.32], ["B", 0.3512, 0.6347, 0.8517], ["O", 0.8021, 0.3912, 0.2235], ["Ga", 0.2832, 0.8566, 0.4738], ["B", 0.9512, 0.8722, 0.7033], ["B", 0.8975, 0.8426, 0.3756], ["B", 0.1392, 0.584, 0.7997], ["O", 0.0842, 0.1795, 0.4477], ["B", 0.4985, 0.1138, 0.5197], ["O", 0.6795, 0.6947, 0.5404], ["O", 0.5866, 0.6999, 0.6506], ["O", 0.9101, 0.675, 0.838], ["Ga", 0.3033, 0.3523, 0.7465], ["O", 0.0241, 0.3834, 0.4897], ["O", 0.9995, 0.7954, 0.7329], ["O", 0.8267, 0.1037, 0.5496], ["O", 0.9083, 0.1137, 0.6565], ["B", 0.4798, 0.5977, 0.3531], ["O", 0.249, 0.4336, 0.2836], ["O", 0.6802, 0.5025, 0.4166], ["Ga", 0.2178, 0.5333, 0.5027], ["Ga", 0.054, 0.7928, 0.7977], ["O", 0.1616, 0.2523, 0.7948], ["O", 0.4685, 0.1408, 0.673], ["O", 0.7487, 0.0986, 0.4712], ["H", 0.1394, 0.1049, 0.2217], ["H", 0.5092, 0.3741, 0.2109], ["H", 0.1658, 0.2697, 0.1831], ["H", 0.1565, 0.5653, 0.2061], ["H", 0.6835, 0.9281, 0.9058], ["H", 0.8232, 0.0724, 0.8949], ["H", 0.3939, 0.2286, 0.8748], ["H", 0.927, 0.5236, 0.8663]]}, "structure_after_r2scan": {"lattice_angstrom": [[11.0, 0.0, 0.0], [-5.5, 9.526, 0.0], [0.0, 0.0, 27.149]], "sites_fractional": [["Mo", 0.1821, 0.6284, 0.0514], ["S", 0.8493, 0.2947, 0.9942], ["S", 0.8492, 0.2955, 0.1091], ["Mo", 0.3493, 0.9615, 0.0509], ["S", 0.0165, 0.6292, 0.9939], ["S", 0.0153, 0.6282, 0.1091], ["Mo", 0.1821, 0.1277, 0.0513], ["S", 0.8493, 0.7957, 0.9934], ["S", 0.8481, 0.7943, 0.1087], ["Mo", 0.3488, 0.4613, 0.051], ["S", 0.0153, 0.1281, 0.9939], ["S", 0.0152, 0.1281, 0.1088], ["Mo", 0.5138, 0.7933, 0.0516], ["S", 0.1817, 0.4616, 0.9937], ["S", 0.1827, 0.4617, 0.1088], ["Mo", 0.5156, 0.2945, 0.0509], ["S", 0.1821, 0.9615, 0.9936], ["S", 0.1833, 0.9613, 0.1085], ["Mo", 0.6824, 0.6284, 0.0506], ["S", 0.3476, 0.2938, 0.9938], ["S", 0.35, 0.2951, 0.1085], ["Mo", 0.8485, 0.9612, 0.0514], ["S", 0.515, 0.6278, 0.9933], ["S", 0.5156, 0.6271, 0.1088], ["Mo", 0.6816, 0.129, 0.0515], ["S", 0.3483, 0.7939, 0.9936], ["S", 0.3484, 0.795, 0.1091], ["Mo", 0.8497, 0.462, 0.0511], ["S", 0.5155, 0.1282, 0.9934], ["S", 0.5151, 0.1284, 0.1088], ["Mo", 0.0155, 0.795, 0.0513], ["S", 0.6828, 0.4611, 0.9933], ["S", 0.6827, 0.462, 0.1081], ["Mo", 0.0157, 0.2951, 0.0514], ["S", 0.6794, 0.9604, 0.9952], ["S", 0.6811, 0.9612, 0.109], ["B", 0.8, 0.9609, 0.8384], ["O", 0.6905, 0.965, 0.8105], ["O", 0.1889, 0.6856, 0.4926], ["O", 0.8646, 0.7027, 0.3762], ["O", 0.2589, 0.2375, 0.5359], ["O", 0.4068, 0.6042, 0.4843], ["B", 0.786, 0.6208, 0.4139], ["Ga", 0.0056, 0.2777, 0.8174], ["B", 0.602, 0.1854, 0.6902], ["Ga", 0.9337, 0.2074, 0.4575], ["O", 0.4604, 0.8667, 0.7756], ["B", 0.1387, 0.6568, 0.2608], ["O", 0.789, 0.8263, 0.8377], ["O", 0.1015, 0.5126, 0.6925], ["O", 0.8399, 0.5707, 0.5941], ["O", 0.1726, 0.0008, 0.8148], ["O", 0.6972, 0.2489, 0.8826], ["B", 0.201, 0.473, 0.7027], ["O", 0.3526, 0.2428, 0.7246], ["Ga", 0.061, 0.1433, 0.3868], ["O", 0.9228, 0.7233, 0.2216], ["O", 0.1799, 0.3394, 0.6909], ["O", 0.1813, 0.8702, 0.3585], ["O", 0.6344, 0.0849, 0.7011], ["O", 0.9247, 0.4068, 0.6046], ["Ga", 0.9496, 0.4073, 0.7329], ["O", 0.8298, 0.8066, 0.6808], ["O", 0.4365, 0.6892, 0.3763], ["O", 0.3641, 0.4563, 0.3518], ["O", 0.6404, 0.4787, 0.7212], ["B", 0.7024, 0.748, 0.3081], ["O", 0.486, 0.3538, 0.8853], ["Ga", 0.4743, 0.5873, 0.5477], ["O", 0.1834, 0.2211, 0.3387], ["O", 0.9174, 0.5118, 0.5257], ["O", 0.8829, 0.5316, 0.7208], ["O", 0.5365, 0.1751, 0.4669], ["B", 0.7881, 0.6602, 0.2392], ["O", 0.812, 0.6844, 0.4631], ["O", 0.0645, 0.9729, 0.664], ["O", 0.8533, 0.2556, 0.3134], ["O", 0.0241, 0.5586, 0.285], ["O", 0.5093, 0.4539, 0.5742], ["O", 0.3468, 0.5344, 0.8647], ["O", 0.4884, 0.2293, 0.5545], ["Ga", 0.1117, 0.1704, 0.6543], ["O", 0.2424, 0.6666, 0.8383], ["B", 0.8097, 0.1986, 0.3569], ["B", 0.7417, 0.4474, 0.7093], ["B", 0.7216, 0.738, 0.4774], ["B", 0.1034, 0.8945, 0.6316], ["B", 0.2542, 0.3591, 0.3243], ["B", 0.1396, 0.3308, 0.2419], ["Ga", 0.0551, 0.6963, 0.7059], ["O", 0.0538, 0.472, 0.7945], ["O", 0.9351, 0.2868, 0.8777], ["O", 0.7962, 0.8549, 0.3408], ["O", 0.0447, 0.8711, 0.291], ["O", 0.9373, 0.0775, 0.8265], ["B", 0.8386, 0.3272, 0.8839], ["O", 0.1325, 0.7079, 0.7714], ["O", 0.0964, 0.2411, 0.5923], ["Ga", 0.6719, 0.3994, 0.8661], ["O", 0.2083, 0.7924, 0.2802], ["O", 0.6755, 0.7959, 0.4456], ["B", 0.1438, 0.8419, 0.3094], ["B", 0.5382, 0.37, 0.5474], ["O", 0.9697, 0.0215, 0.7329], ["B", 0.2056, 0.3077, 0.5583], ["O", 0.0296, 0.3389, 0.2244], ["O", 0.4925, 0.4698, 0.7873], ["O", 0.2965, 0.1911, 0.6386], ["O", 0.6036, 0.0981, 0.5416], ["O", 0.6872, 0.8899, 0.7127], ["B", 0.9315, 0.4325, 0.489], ["O", 0.1959, 0.6388, 0.2184], ["B", 0.0107, 0.8557, 0.2409], ["Ga", 0.4942, 0.512, 0.8553], ["B", 0.1283, 0.9087, 0.3964], ["O", 0.2572, 0.4503, 0.5528], ["B", 0.5486, 0.8727, 0.8114], ["O", 0.4522, 0.8917, 0.4462], ["O", 0.0634, 0.9681, 0.2108], ["O", 0.493, 0.7758, 0.8501], ["O", 0.4477, 0.7094, 0.5832], ["B", 0.5999, 0.4472, 0.7702], ["O", 0.3576, 0.0115, 0.5231], ["O", 0.7573, 0.7539, 0.2629], ["O", 0.5363, 0.2929, 0.2105], ["O", 0.3115, 0.5428, 0.7338], ["Ga", 0.8277, 0.0784, 0.7184], ["Ga", 0.4882, 0.7435, 0.4377], ["O", 0.4276, 0.7979, 0.6594], ["O", 0.7919, 0.0013, 0.894], ["O", 0.6771, 0.1581, 0.3759], ["O", 0.1346, 0.9396, 0.585], ["O", 0.6409, 0.4328, 0.5108], ["B", 0.8036, 0.7153, 0.8495], ["O", 0.8365, 0.3729, 0.4531], ["O", 0.7184, 0.3207, 0.6921], ["B", 0.7076, 0.8054, 0.6791], ["Ga", 0.9153, 0.3799, 0.2626], ["O", 0.6861, 0.5921, 0.8685], ["O", 0.169, 0.9182, 0.4427], ["B", 0.722, 0.106, 0.5247], ["O", 0.6677, 0.4, 0.7983], ["Ga", 0.084, 0.0844, 0.7903], ["Ga", 0.5969, 0.0652, 0.4306], ["O", 0.0181, 0.9457, 0.3841], ["O", 0.6897, 0.5248, 0.2347], ["O", 0.1091, 0.7804, 0.6479], ["Ga", 0.5161, 0.893, 0.7129], ["O", 0.8897, 0.2349, 0.7583], ["O", 0.9022, 0.1758, 0.3882], ["Ga", 0.9293, 0.2448, 0.6027], ["Ga", 0.2832, 0.1049, 0.567], ["O", 0.8719, 0.4708, 0.8884], ["B", 0.3758, 0.2032, 0.6799], ["B", 0.6713, 0.3921, 0.2235], ["Ga", 0.7817, 0.6057, 0.5359], ["Ga", 0.663, 0.3581, 0.4516], ["B", 0.4923, 0.7471, 0.6298], ["B", 0.8988, 0.4934, 0.578], ["O", 0.1914, 0.2571, 0.2162], ["O", 0.5728, 0.6438, 0.3193], ["B", 0.3599, 0.659, 0.8509], ["O", 0.7716, 0.3578, 0.2242], ["Ga", 0.2816, 0.8674, 0.4765], ["B", 0.9598, 0.9009, 0.7051], ["B", 0.8933, 0.8364, 0.3642], ["B", 0.1482, 0.6122, 0.8009], ["O", 0.0725, 0.1694, 0.4525], ["B", 0.5001, 0.1246, 0.5206], ["O", 0.6883, 0.7076, 0.527], ["O", 0.6059, 0.7305, 0.6453], ["O", 0.921, 0.7064, 0.8412], ["Ga", 0.3174, 0.379, 0.7488], ["O", 0.0334, 0.3937, 0.4899], ["O", 0.0025, 0.8203, 0.7355], ["O", 0.8368, 0.1369, 0.5511], ["O", 0.9172, 0.146, 0.6588], ["B", 0.457, 0.5981, 0.3492], ["O", 0.2143, 0.4017, 0.2833], ["O", 0.6857, 0.4877, 0.4073], ["Ga", 0.2221, 0.547, 0.5045], ["Ga", 0.0625, 0.8208, 0.8003], ["O", 0.1715, 0.2794, 0.7953], ["O", 0.4733, 0.1582, 0.6754], ["O", 0.7423, 0.0913, 0.4744], ["H", 0.1248, 0.0578, 0.2266], ["H", 0.4717, 0.3277, 0.2128], ["H", 0.1349, 0.2193, 0.1868], ["H", 0.1464, 0.5413, 0.2085], ["H", 0.7018, 0.9603, 0.9108], ["H", 0.8382, 0.1052, 0.8959], ["H", 0.4081, 0.2591, 0.8828], ["H", 0.9598, 0.5538, 0.8805]]}, "definitions": "The barrier for holes is the channel's valence edge less the insulator's, and that for electrons is the insulator's conduction edge less the channel's. By our own rule, the glass's valence edge passes over one filled level for every 20 anions, which in oxides usually puts it 0.2 to 0.7 eV under the highest, and with nitrogen can put it further. Its conduction edge passes over up to as many empty levels that are spread over fewer than ten atoms.", "run_times": ["r²SCAN and HSE06 on the channel in our DFT code, 2 runs (3 to 12 atoms): 8 to 30 s each on 16 vCPUs (AMD EPYC, Intel Xeon).", "melt, quench and vibrations of the glass with PET-MAD, 6 runs (125 atoms): 2,158 to 3,386 s each on 4 vCPUs (AMD EPYC).", "r²SCAN relaxation of the glass in our DFT code, 6 runs (125 atoms): 205 to 811 s each on 16 vCPUs (AMD EPYC, Intel Xeon).", "levels of the glass in our DFT code, once with HSE06 and twice with dielectric-dependent PBE0, 6 runs (125 atoms): 286 to 542 s each on 16 vCPUs (AMD EPYC).", "melt and quench of the film with PET-MAD, 16 runs (157 atoms): 2,192 to 3,874 s each on 4 vCPUs (AMD EPYC).", "relaxation of the sheet on the film with PET-MAD and D3, 16 runs (193 atoms): 557 to 1,065 s each on 4 vCPUs (AMD EPYC).", "r²SCAN+rVV10 relaxation of the stack in our DFT code, 16 runs (193 atoms): 68 to 177 s each on 16 vCPUs (AMD EPYC, Intel Xeon)."]}